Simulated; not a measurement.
{"formula": "BaAu4Ge3", "space_group": "P4/mmm", "property": "optical response and colour of a metal", "method": {"name": "r²SCAN", "program": "dft", "known_error": "In our tests on 21 metals, its reflectance near 633 nm missed the measured one by 4 percentage points in the median, but by 19 to 28 in copper, TiN and AuAl₂, and in an earlier test by 38 in VN."}, "notes": ["The spectrum is that of independent particles, without local fields or spin–orbit coupling. The free electrons' damping isn't calculated, but taken as 0.1 eV. The transitions between bands are smeared by 0.1 eV, and their lifetimes, which would smooth peaks and dips, are left out.", "A reflectance is a flat surface's at normal incidence, and the colour is that of its mirror reflection in daylight. They and ε are means over polarisations. The film is free-standing and has that mean ε, and the sunlight is AM1.5G. The sphere is far smaller than the wavelength, and a value for a range is a mean over photon energy.", "r²SCAN puts the filled d bands of Au too high, so any transitions from them begin too low, in a true metal by some tenths of an eV.", "The lowest plasmon is taken as the first energy at which ε₁ rises through zero with an ε₂ under 2, or under 5 if that zero is sharp. The strongest peak of energy loss can lie far higher. Over 8 eV ε₁ often grazes zero, so the plasmon can be many eV wide, and another zero could have counted. Its energy hasn't been tested against measurement."], "structure": {"cell": {"a": 4.608, "c": 8.154}, "sites": [["Ba", "1a", 0, 0, 0], ["Au", "4i", 0, 0.5, 0.3196], ["Ge", "1b", 0, 0, 0.5], ["Ge", "2h", 0.5, 0.5, 0.1652]], "relaxed_in": "r²SCAN", "starting_structure": "a calculated one from the Alexandria database"}, "values": {"unscreened_plasma_energy_of_free_electrons_eV": 4.95, "least_unscreened_plasma_energy_over_polarisations_eV": 4.09, "polarisation_of_plasmon_and_onset": "across c", "lowest_plasmon_eV": 11.7, "interband_onset_eV": null, "reflectance_percent": {"450 nm": 55, "550 nm": 52, "633 nm": 55, "650 nm": 55}, "permittivity_at_633_nm": {"ε1": -0.14, "ε2": 19}, "interband_ε2": {"0.5 eV": 47, "0.75 eV": 29, "1 eV": 25, "1.25 eV": 24, "1.5 eV": 19, "2 eV": 18, "3 eV": 12, "5 eV": 6.0}, "plasmonic_quality_−ε1/ε2_at_633_nm": 0.01, "colour_CIELAB": {"L*": 78, "a*": 1, "b*": -2, "C*": 2}, "sunlight_absorbed_by_an_opaque_piece_percent": 40, "daylight_through_a_10_nm_film_percent": 24, "width_of_hyperbolic_range_eV": 0.0, "absorption_of_a_small_sphere_in_water_um2_per_um3": {"400 to 700 nm": 17, "700 to 1350 nm": 6.4}, "mean_interband_ε2_from_800_to_2500_nm": 27}, "ground_state": {"method": "r²SCAN", "program": "dft", "energy_above_hull_meV_per_atom": 89, "magnetic_order": "none"}, "notes_on_the_results": {"notes": ["The free electrons' plasma energy is 4.95 eV (5.3 across c and 4.1 along c). The plasmon is given for light polarised across c, where the crystal conducts best. That polarisation's ε₁ first rises through zero at 1.63 eV, but with an ε₂ of 15 that is too damped to count as a plasmon. The lowest zero that is sharp, or has little loss, is the plasmon at 11.70 eV.", "For light polarised across c, the ε₂ of the transitions between bands is already over 1 at 0.3 eV, the lowest energy that is looked at, so no onset is given. A clear window, in which it stays under 1 just above the plasmon, is looked for only where the plasmon lies under 5 eV.", "At 633 nm, by axis, ε is 2.6 + 22i across c and −5.6 + 11i along c. Depending on the polarisation, it reflects 54% across c and 57% along c, a contrast of 3 points.", "The absorption of a small sphere of it in water has no strong, clear peak between 0.5 and 5 eV, but rises to 76 μm² per μm³ by 5 eV. The sphere's plasmon needs ε₁ near −3.5 and a small ε₂.", "From 1.64 eV to 2.06 eV, ε₁ is negative for one polarisation and positive for another, and that is the widest of several such stretches. But to count as hyperbolic it has to be larger in size than ε₂ in both, and no such range is 0.05 eV wide. Within that stretch it comes nearest at 1.80 eV, where ε is 3.6 + 18i across c and −10 + 17i along c."]}, "run_times": {"this_property": ["r²SCAN single point with independent-particle optics (8 atoms, 384 k-points, 192-point k-mesh for the optics, 121 bands, k·p interpolation between the k-points): 55 s on 4 vCPUs (AMD EPYC)."]}}